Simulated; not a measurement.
{"formula": "VRhPt", "space_group": "C2/m", "property": "magnetocrystalline anisotropy and orbital moments", "method": {"name": "r²SCAN with spin–orbit coupling, in the projected form, by second variation, summed by tetrahedra", "program": "dft", "known_error": "On 20 ferromagnetic metals in our tests, given their measured structures and orders, it had the measured easy direction for 16 and the anisotropy constant within a factor of two for 10, but another order can reverse its sign. r²SCAN has no unique form for spins that can tilt. On 60 random magnets with small cells, in the DFT code but with smearing, older PAW data and coarser k-meshes, the spin–orbit part in its multicollinear form, which we trust less, differed from the projected form's by a median of 21%, and had the other sign for 6. In the projected form, second variation came within 10% of self-consistent runs for 56 of the 58 of those that had both."}, "notes": ["With so heavy an element, second variation can be a third off a self-consistent result.", "The anisotropy is for 0 K, and includes the dipolar energy. We haven't tested the orbital moments against measurements."], "caution": "The crystal's structure or ground state is in some doubt; see the notes after the results.", "values": {"anisotropy_constant_MJ_per_m3": 0.67, "anisotropy_energy_meV_per_magnetic_atom": 0.18, "easy_axis": "[0.23 0 1]", "hard_axis": "b", "direction_is_clear_of_the_k_point_error": true, "orbital_moments_μB": {"spins along [0.23 0 1]": {"V": 0.032, "Pt": 0.008}, "spins along [−0.57 0 1]": {"V": 0.007, "Pt": 0.007}}}, "structure": {"cell": {"a": 13.914, "b": 2.746, "c": 4.528, "beta": 102.01}, "sites": [["V", "4i", 0.1043, 0, 0.3101], ["Rh", "4i", 0.2485, 0, 0.7523], ["Pt", "4i", 0.4371, 0, 0.2164]], "relaxed_in": "r²SCAN", "starting_structure": "a calculated one from the Alexandria database"}, "ground_state": {"method": "r²SCAN", "program": "dft", "energy_above_hull_meV_per_atom": 26, "magnetic_order": "antiferromagnetic"}, "notes_on_the_results": {"notes": ["In the calculated order, spins are parallel out to 2.75 Å, and opposed in all of the V–V pairs at 3.59 Å and in all at 3.67 Å. The real crystal's pattern can be another.", "Spin–orbit coupling is added to the collinear state by second variation. In r²SCAN the spin moments within atomic spheres are V ±0.78 μB.", "The easiest direction is [0.23 0 1]. Spins along [−0.57 0 1] cost 0.178 meV per magnetic atom more, and along b, the hardest, 0.676. The barrier between the first two is K = 0.67 MJ/m³, to within about 0.18 from the k-points and how they are summed.", "In meV per magnetic atom, the energy along [−0.57 0 1] less that along [0.23 0 1] is made of +0.167 from spin–orbit coupling in second variation with smearing, +0.011 from removing the smearing and +0.000 from the dipolar fields between the atoms (without a sample's shape). Half the change in each element's spin–orbit energy is V −0.012, Rh −0.001, Pt +0.170. That splits what two elements cause together equally between them, and would add up to the first part if second order were exact.", "Orbital moments are means over a site's atoms, projected on orthogonalised (Löwdin) atomic orbitals, in second variation, and positive where parallel to the atom's spin.", "The dipolar part is summed over the spin density of the run without spin–orbit coupling. It leaves out each atom's field on itself, taking an atom to be all the points that lie nearest to it.", "In its projected form, r²SCAN sees the spin density only along the direction that is being tested, so a tilt of the spins away from that direction has no exchange field.", "The finest k-mesh has 16,200 points. The directions' energies are summed on it by tetrahedra, which have no smearing but converge more slowly with the k-mesh. The density, the spin and orbital moments and the elements' shares have a Gaussian smearing of 0.1 eV. The PAW data and the cutoff, of 627 eV, are the defaults of the DFT code.", "The remaining notes are on the crystal's structure and ground state.", "Only some starts reach its moments, and DFT often gives such a metal moments that the real one lacks, so this one's may not be real."]}, "run_times": {"this_property": ["r²SCAN single point (6 atoms, 600 k-points, spin-polarised): 2.1 min on 8 vCPUs (Intel Xeon).", "NumPy and SciPy, dipolar sum over the spin density: 2 s on 8 vCPUs (Intel Xeon).", "r²SCAN single point with force-theorem magnetic anisotropy, continued from the converged state, 2 runs (6 atoms, 600 k-points, spin-polarised): 7.4 min (4,800-point k-mesh for the non-self-consistent bands) and 18 min (16,200-point k-mesh for the non-self-consistent bands) on 8 vCPUs (Intel Xeon).", "Together these used 3.6 vCPU-hours."]}}